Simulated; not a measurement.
{"formula": "La2AuZn2", "space_group": "C2/m", "property": "relaxed structure and formation energy", "method": {"name": "r²SCAN", "program": "our DFT code", "known_error": "On alloys and other crystals with few anions or none in our tests, it missed measured formation enthalpies by 0.05 eV per atom and volumes by 1.5% on average. Its competing phases and elements may have used any of our builds. Put on one zero, their energies agreed within 0.13 meV per atom in nine of ten, but about one magnetic run in fifty ended in another state."}, "notes": ["A learned potential took the relaxation's first steps, and DFT finished it. No distortion of lower symmetry was looked for, except any that an order of spins or orbitals brings, so the crystal may be unstable against one.", "The values with spin–orbit coupling rest on a further run, with no atom moved. All the others leave it out. In our tests on six compounds, our DFT code and VASP differed by 0.01 eV per atom on average in the coupling's effect on the formation energy.", "The hull is built from a list of measured and predicted phases of these elements, in the same method. Most of those were relaxed by a learned potential and then loosely by DFT, which in a few left the potential's cell as it was.", "In our tests the cohesive energies of 22 transition metals missed by 0.4 eV per atom on average, and a compound carries its elements' errors in proportion.", "The states at the Fermi level are averaged over about 0.1 eV.", "A label such as La1 counts that element's sites, in the structure's order.", "The formation energy is relative to double hcp La, fcc Au and hcp Zn.", "Our list of phases has no other structure of this formula, so none was compared."], "structure": {"cell": {"a": 10.517, "b": 4.68, "c": 11.183, "beta": 115.64}, "sites": [["La", "4i", 0.033, 0, 0.3431], ["La", "4i", 0.2035, 0, 0.1125], ["Au", "4i", 0.265, 0, 0.6631], ["Zn", "4i", 0.3645, 0, 0.4351], ["Zn", "4i", 0.4952, 0, 0.11]], "relaxed_in": "r²SCAN", "before_relaxation": {"source": "a calculated one from the Alexandria database", "space_group": "C2/m", "cell": {"a": 10.653, "b": 4.699, "c": 11.096, "beta": 115.41}, "sites": [["La", "4i", 0.03, 0, 0.3418], ["La", "4i", 0.1985, 0, 0.1118], ["Au", "4i", 0.2671, 0, 0.6628], ["Zn", "4i", 0.3638, 0, 0.4363], ["Zn", "4i", 0.4894, 0, 0.1108]]}}, "values": {"formation_energy_eV_per_atom": -0.543, "energy_above_hull_meV_per_atom": 58, "cohesive_energy_eV_per_atom": 3.39, "band_gap_eV": 0.0, "states_at_fermi_level_per_eV_per_atom": 0.7, "unenhanced_sommerfeld_coefficient_mJ_per_K2_per_mol_of_atoms": 1.65, "density_g_per_cm3": 8.1, "volume_Å3_per_atom": 24.81, "magnetic_order": "none", "formation_energy_with_spin_orbit_eV_per_atom": -0.558, "band_gap_with_spin_orbit_eV": 0.0, "states_at_fermi_level_with_spin_orbit_per_eV_per_atom": 0.72, "dimensions_of_bonding": 3, "is_polar": false, "nearest_neighbours_Å": {"Zn–Zn": 2.51, "Au–Zn": 2.69, "La–Zn": 3.08, "La–Au": 3.11}, "neighbours": {"La1": "4 Au (1 at 3.11, 2 at 3.18 and 1 at 3.35 Å), 7 Zn at 3.18 to 3.40 Å and 2 La at 3.72 and 3.86 Å", "La2": "6 Zn at 3.08 to 3.40 Å, 2 Au at 3.34 Å and 4 La (1 at 3.72, 2 at 3.86 and 1 at 3.92 Å)", "Au": "4 Zn (3 at 2.69 and 1 at 3.15 Å) and 6 La at 3.11 to 3.35 Å", "Zn1": "1 Zn at 2.58 Å, 3 Au (2 at 2.69 and 1 at 3.15 Å) and 6 La at 3.18 to 3.35 Å", "Zn2": "1 Zn at 2.51 Å, 1 Au at 2.69 Å (Zn–Zn–Au 120°) and 7 La (1 at 3.08, 2 at 3.20 and 4 at 3.40 Å)"}, "lowest_mixture_of_other_formulas": [{"formula": "LaZn2", "space_group": "Imma", "share_of_atoms": 0.6, "formation_energy_eV_per_atom": -0.4, "structure_is_from": "the Materials Project"}, {"formula": "LaAu", "space_group": "Cmcm", "share_of_atoms": 0.4, "formation_energy_eV_per_atom": -0.9, "structure_is_from": "the Materials Project"}], "energy_above_that_mixture_meV_per_atom": 58}, "notes_on_the_results": {"notes": ["No lower state came from starting with parallel or opposed spins."]}, "run_times": {"relaxation_and_ground_state": ["The learned potential PET-MAD, first guess at the structure, which DFT may not use (10 atoms): 14 s on 4 vCPUs (AMD EPYC).", "Our DFT code, r²SCAN single point, 2 runs (10 atoms): 17 s (128 k-points, light settings) and 30 s (50 k-points, spin-polarised) on 4 vCPUs.", "Our DFT code, r²SCAN single point, 9 runs: from 11 s (10 atoms, 128 k-points, spin-polarised, light settings) to 39 s (20 atoms, 64 k-points, spin-polarised, light settings) on 16 vCPUs (AMD EPYC), summing to 2.9 min.", "Our DFT code, r²SCAN relaxation (10 atoms, 192 k-points, 8 steps): 25 s on 16 vCPUs (AMD EPYC).", "Our DFT code, r²SCAN single point with band energies (10 atoms, 200 k-points, bands at 278 k-points): 26 s on 16 vCPUs (AMD EPYC).", "Our DFT code, r²SCAN single point with density of states (10 atoms, 100 k-points, 800-point k-mesh for the density of states): 15 s on 16 vCPUs (AMD EPYC).", "Our DFT code, r²SCAN+SOC single point with density of states (10 atoms, 100 k-points, 800-point k-mesh for the density of states): 60 s on 16 vCPUs (AMD EPYC).", "Together these used 85 vCPU-minutes."]}}